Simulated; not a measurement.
{"series": "Ions by the loss of CO from M(C2Me2)(CO)3, in the gas", "what_changes": "the central atom, M", "about": "These values are gathered from the members' own records, and the series may have further members that aren't given here. A pair of members is compared in the methods that have both. The methods disagree on it if two put it in opposite orders, each by more than any stated margin, and it's otherwise too close to tell if one is within that margin. Signs are counted likewise. A percentage is null where the mean size is within the margin. Agreement between methods doesn't show that they're right.", "quantities": [{"quantity": "the threshold at 0 K of dissociative ionisation, in eV", "methods_and_checks": ["A threshold is the least energy that an electron has to bring for the parts at rest, with no barrier or resonance calculated, and a negative one means that the step gives out energy. Single points in PySCF, in a triple-zeta basis with diffuse functions (quadruple zeta for CCSD(T)), on ωB97X-D3(BJ) structures, with a shared spin–orbit shift and, unless the value is vertical, zero-point energy. A member may never have been made. Each ion has the lowest form that any start reached. Other isomers weren't searched for, and may lie lower. The check that follows covers only the members that are marked as within it. On 16 measured thresholds of dissociative ionisation (of halomethanes, three hydrides and three carbonyls), ωB97M-V is off by a mean of 0.25 eV (2.1%), which passes the limit of 3% that was set beforehand, as do its trends."], "members": [{"member": "e⁻ + Fe(C2Me2)(CO)3 → Fe(C2Me2)(CO)2⁺ + CO + 2 e⁻", "note": "ωB97M-V lies 0.43 eV outside the other functionals' range for this value, so the main value is unsure. In smaller compounds of transition metals where it did so, CCSD(T) usually lay towards the others.", "ωB97M-V": 7.5, "PBE0-D3(BJ)": 7.93, "r²SCAN-D4": 8.95, "B2GP-PLYP-D3(BJ)": 9.52}, {"member": "e⁻ + Ru(C2Me2)(CO)3 → Ru(C2Me2)(CO)2⁺ (rearranged) + CO + 2 e⁻", "note": "Ru(C2Me2)(CO)2⁺ has 1 new Ru–H contact at a bonding distance (2.01 Å). So this value isn't comparable with an intact ion's. ωB97M-V lies 0.49 eV outside the other functionals' range for this value, so the main value is unsure. In smaller compounds of transition metals where it did so, CCSD(T) usually lay towards the others.", "ωB97M-V": 8.35, "PBE0-D3(BJ)": 8.83, "r²SCAN-D4": 9.08, "B2GP-PLYP-D3(BJ)": 9.1}, {"member": "e⁻ + Ni(C2Me2)(CO)3 → Ni(C2Me2)(CO)2⁺ + CO + 2 e⁻", "note": "ωB97M-V lies 0.33 eV outside the other functionals' range for this value, so the main value is unsure. In smaller compounds of transition metals where it did so, CCSD(T) usually lay towards the others. The double hybrid lies 1.29 eV outside the other functionals' range for this value. Either side may be wrong, as where one determinant describes a species badly.", "ωB97M-V": 7.32, "PBE0-D3(BJ)": 7.65, "r²SCAN-D4": 8.54, "B2GP-PLYP-D3(BJ)": 9.83}], "agreement": {"margin": 0.05, "all methods": {"on_each_member's_sign": {"agree": 3, "disagree": 0}, "on_each_pair's_order": {"agree": 0, "disagree": 3}}, "PBE0-D3(BJ) against ωB97M-V": {"on_each_member's_sign": {"agree": 3, "disagree": 0}, "on_each_pair's_order": {"agree": 3, "disagree": 0}, "mean_difference": 0.413, "mean_absolute_difference_as_percent_of_the_mean_size": 5.4, "mean_absolute_difference_in_changes_between_members_as_percent_of_their_mean_size": 14.6}, "r²SCAN-D4 against ωB97M-V": {"on_each_member's_sign": {"agree": 3, "disagree": 0}, "on_each_pair's_order": {"agree": 3, "disagree": 0}, "mean_difference": 1.13, "mean_absolute_difference_as_percent_of_the_mean_size": 14.7, "mean_absolute_difference_in_changes_between_members_as_percent_of_their_mean_size": 69.9}, "B2GP-PLYP-D3(BJ) against ωB97M-V": {"on_each_member's_sign": {"agree": 3, "disagree": 0}, "on_each_pair's_order": {"agree": 0, "disagree": 3}, "mean_difference": 1.76, "mean_absolute_difference_as_percent_of_the_mean_size": 22.8, "mean_absolute_difference_in_changes_between_members_as_percent_of_their_mean_size": 170.9}}}, {"quantity": "the threshold at 0 K of dissociative attachment, with the electron on what remains, in eV", "methods_and_checks": ["A threshold is the least energy that an electron has to bring for the parts at rest, with no barrier or resonance calculated, and a negative one means that the step gives out energy. Single points in PySCF, in a triple-zeta basis with diffuse functions (quadruple zeta for CCSD(T)), on ωB97X-D3(BJ) structures, with a shared spin–orbit shift and, unless the value is vertical, zero-point energy. A member may never have been made. Each ion has the lowest form that any start reached. Other isomers weren't searched for, and may lie lower. Thresholds of attachment aren't checked against measurements."], "members": [{"member": "e⁻ + Fe(C2Me2)(CO)3 → Fe(C2Me2)(CO)2⁻ + CO", "note": "The double hybrid lies 1.28 eV outside the other functionals' range for this value. Either side may be wrong, as where one determinant describes a species badly. In ωB97M-V, Fe(C2Me2)(CO)2⁻ is a mixture of spins (⟨S²⟩ is 0.97, against 0.75 for a pure doublet), and no energy is corrected for that.", "ωB97M-V": -0.24, "PBE0-D3(BJ)": -0.16, "r²SCAN-D4": 0.06, "B2GP-PLYP-D3(BJ)": 1.34}, {"member": "e⁻ + Ru(C2Me2)(CO)3 → Ru(C2Me2)(CO)2⁻ + CO", "ωB97M-V": 0.05, "PBE0-D3(BJ)": 0.27, "r²SCAN-D4": 0.3, "B2GP-PLYP-D3(BJ)": 0.27}, {"member": "e⁻ + Ni(C2Me2)(CO)3 → Ni(C2Me2)(CO)2⁻ + CO", "note": "The double hybrid lies 0.91 eV outside the other functionals' range for this value. Either side may be wrong, as where one determinant describes a species badly.", "ωB97M-V": 0.42, "PBE0-D3(BJ)": 0.28, "r²SCAN-D4": 0.38, "B2GP-PLYP-D3(BJ)": 1.33}], "agreement": {"margin": 0.05, "all methods": {"on_each_member's_sign": {"agree": 1, "disagree": 1, "too_close_to_tell": 1}, "on_each_pair's_order": {"agree": 0, "disagree": 1, "too_close_to_tell": 2}}, "PBE0-D3(BJ) against ωB97M-V": {"on_each_member's_sign": {"agree": 2, "disagree": 0, "too_close_to_tell": 1}, "on_each_pair's_order": {"agree": 2, "disagree": 0, "too_close_to_tell": 1}, "mean_difference": 0.0533, "mean_absolute_difference_as_percent_of_the_mean_size": 62.0, "mean_absolute_difference_in_changes_between_members_as_percent_of_their_mean_size": 54.5}, "r²SCAN-D4 against ωB97M-V": {"on_each_member's_sign": {"agree": 1, "disagree": 1, "too_close_to_tell": 1}, "on_each_pair's_order": {"agree": 3, "disagree": 0}, "mean_difference": 0.17, "mean_absolute_difference_as_percent_of_the_mean_size": 83.1, "mean_absolute_difference_in_changes_between_members_as_percent_of_their_mean_size": 51.5}, "B2GP-PLYP-D3(BJ) against ωB97M-V": {"on_each_member's_sign": {"agree": 1, "disagree": 1, "too_close_to_tell": 1}, "on_each_pair's_order": {"agree": 1, "disagree": 1, "too_close_to_tell": 1}, "mean_difference": 0.903, "mean_absolute_difference_as_percent_of_the_mean_size": 381.7, "mean_absolute_difference_in_changes_between_members_as_percent_of_their_mean_size": 206.1}}}]}